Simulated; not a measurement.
{"formula": "Tl3Ho2TmSe6", "space_group": "C2/m", "property": "Bader charges", "method": {"name": "r²SCAN+rVV10, with Bader's analysis of the density", "program": "our DFT code", "known_error": "In our tests on ten compounds of lanthanides with 4f in the core, our DFT code's charge on the lanthanide was 0.03 to 0.08 e higher than VASP's, and no other element's differed by more."}, "notes": ["A Bader charge is not an oxidation state: in a salt it's usually smaller, and in an alloy it also counts how the atoms share the space.", "Our own script averages the atoms' charges, and gives any maximum of the density on a bond between two like atoms of a non-metal or metalloid to those atoms.", "The values leave out spin–orbit coupling.", "The remaining notes are on the crystal's structure and ground state.", "Ho and Tm are calculated as trivalent, with their 4f electrons held in the core, so those moments and levels are left out. Their PAW files are pslibrary's, regenerated with an added f projector that was set by agreement with VASP.", "Tm's empty 4f level may really lie below the conduction band, and narrow the gap.", "The gap in r²SCAN+rVV10 is typically 20 to 30% too narrow, by our tests.", "With spin–orbit coupling a gap in r²SCAN+rVV10 is usually too narrow, so it needn't be nearer the real one than the gap without.", "The ground state's values with spin–orbit coupling are our DFT code's without it, plus the changes that VASP finds in r²SCAN, since our DFT code can't add it with our PAW files that hold 4f electrons in the core."], "caution": "The crystal's structure or ground state is in some doubt; see the notes after the results.", "values": {"mean_charges_e": {"Tl": 0.58, "Ho": 1.88, "Tm": 1.9, "Se": -1.23}, "mean_basin_volumes_Å3": {"Tl": 30.2, "Ho": 16.0, "Tm": 15.2, "Se": 33.0}}, "structure": {"cell": {"a": 7.096, "b": 12.292, "c": 8.054, "beta": 107.08}, "sites": [["Tl", "2a", 0, 0, 0], ["Tl", "4g", 0, 0.3328, 0], ["Ho", "4h", 0, 0.1666, 0.5], ["Tm", "2d", 0, 0.5, 0.5], ["Se", "4i", 0.2371, 0, 0.7044], ["Se", "8j", 0.2336, 0.3344, 0.7038]], "relaxed_in": "r²SCAN+rVV10", "starting_structure": "a calculated one from the Alexandria database"}, "ground_state": {"method": "r²SCAN+rVV10", "program": "our DFT code", "energy_above_hull_meV_per_atom": 0, "magnetic_order_without_4f_moments": "none"}, "notes_on_the_results": {"notes": ["The remaining notes are on the crystal's structure and ground state.", "The ground state's band edges weren't searched for again with spin–orbit coupling, so its gap with that may be too wide."]}, "run_times": {"this_property": ["Our DFT code, r²SCAN+rVV10 single point with Bader charges (12 atoms, 108 k-points): 19 s on 16 vCPUs (Intel Xeon)."]}}